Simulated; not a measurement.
{"formula": "Cs8SI3Cl3", "space_group": "R-3m", "property": "relaxed structure and formation energy", "method": {"name": "r²SCAN+rVV10", "program": "dft"}, "notes": ["A learned potential took the relaxation's first steps, and DFT finished it. No distortion of lower symmetry was looked for, except any that an order of spins or orbitals brings, so the crystal may be unstable against one.", "The values with spin–orbit coupling rest on a further run, with no atom moved. All the others leave it out.", "The hull is built from a list of measured and predicted phases of these elements, in the same method. Most of those were relaxed by a learned potential and then loosely by DFT, which in a few left the potential's cell as it was.", "A label such as Cs1 counts that element's sites, in the structure's order.", "The formation energy is relative to bcc Cs, orthorhombic S₈, solid I₂ and Cl₂ molecules.", "Our list of phases has no other structure of this formula, so none was compared.", "The gap in r²SCAN+rVV10 is typically 20 to 30% too narrow, by our tests."], "structure": {"cell": {"a": 10.086, "c": 26.406}, "sites": [["Cs", "6c", 0, 0, 0.2601], ["Cs", "18h", 0.1583, 0.8417, 0.0695], ["S", "3a", 0, 0, 0], ["I", "9d", 0.5, 0, 0.5], ["Cl", "9e", 0.5, 0, 0]], "relaxed_in": "r²SCAN+rVV10", "before_relaxation": {"source": "a calculated one from the Alexandria database", "space_group": "R-3m", "cell": {"a": 10.37, "c": 26.834}, "sites": [["Cs", "6c", 0, 0, 0.2592], ["Cs", "18h", 0.1552, 0.8448, 0.0689], ["S", "3a", 0, 0, 0], ["I", "9d", 0.5, 0, 0.5], ["Cl", "9e", 0.5, 0, 0]]}}, "values": {"formation_energy_eV_per_atom": -1.842, "energy_above_hull_meV_per_atom": 71, "cohesive_energy_eV_per_atom": 3.02, "band_gap_eV": 2.17, "gap_is_direct": false, "least_direct_gap_eV": 2.2, "density_g_per_cm3": 3.39, "volume_Å3_per_atom": 51.7, "magnetic_order": "none", "formation_energy_with_spin_orbit_eV_per_atom": -1.837, "band_gap_with_spin_orbit_eV": 2.17, "least_direct_gap_with_spin_orbit_eV": 2.19, "dimensions_of_bonding": 3, "is_polar": false, "nearest_neighbours_Å": {"Cs–S": 3.32, "Cs–Cl": 3.5, "Cs–I": 3.82}, "neighbours": {"Cs1": "3 Cl at 3.50 Å and 3 I at 3.82 Å [CsCl₃I₃ octahedron, angles 83 to 92°]", "Cs2": "1 S at 3.32 Å, 2 Cl at 3.51 Å and 2 I at 3.83 Å [CsSCl₂I₂ square pyramid]", "S": "6 Cs at 3.32 Å", "I": "6 Cs (2 at 3.82 and 4 at 3.83 Å)", "Cl": "6 Cs (2 at 3.50 and 4 at 3.51 Å)"}, "lowest_mixture_of_other_formulas": [{"formula": "CsCl", "space_group": "Pm-3m", "share_of_atoms": 0.4, "formation_energy_eV_per_atom": -2.341, "structure_is_from": "the Materials Project"}, {"formula": "CsI", "space_group": "Pm-3m", "share_of_atoms": 0.4, "formation_energy_eV_per_atom": -1.802, "structure_is_from": "the Materials Project"}, {"formula": "Cs2S", "space_group": "Pnma", "share_of_atoms": 0.2, "formation_energy_eV_per_atom": -1.279, "structure_is_from": "the Materials Project"}], "energy_above_that_mixture_meV_per_atom": 71}, "notes_on_the_results": {"notes": ["No moments survive from a start with parallel spins.", "The band gap is indirect, from the zone-boundary point k = (0.5, 0, 0.5) to Γ. The least direct gap lies at Γ. Here k is in the reciprocal axes of the conventional cell."], "on_the_method": {"known_error": "On compounds with a large volume per atom in our tests, it missed measured formation enthalpies by 0.06 eV per atom and volumes by 1.7% on average. Its competing phases and elements may have used any of our builds. Put on one zero, their energies agreed within 0.13 meV per atom in nine of ten, but about one magnetic run in fifty ended in another state."}}, "run_times": {"relaxation_and_ground_state": ["The learned potential PET-MAD, first guess at the structure, which DFT may not use (15 atoms): 11 s on 4 vCPUs (Intel Xeon).", "r²SCAN+rVV10 single point, 2 runs (15 atoms): 13 s (2×2×2 k-mesh) and 23 s (16 k-points, spin-polarised) on 4 vCPUs (Intel Xeon).", "r²SCAN+rVV10 relaxation, 2 runs (15 atoms): 11 s (16 k-points, 7 steps) and 17 s (4×4×4 k-mesh, 2 steps) on 16 vCPUs (Intel Xeon).", "r²SCAN+rVV10 single point with band energies (15 atoms, 16 k-points, bands at 13 k-points): 5 s on 16 vCPUs (AMD EPYC).", "r²SCAN+rVV10 single point with band energies (15 atoms, 16 k-points, bands at 9 k-points): 21 s on 4 vCPUs (Intel Xeon).", "r²SCAN+rVV10+SOC single point with band energies (15 atoms, 2×2×2 k-mesh, bands at 8 k-points): 13 s on 16 vCPUs (Intel Xeon).", "Together these used 17 vCPU-minutes."]}}